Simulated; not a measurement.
{"formula": "Li3Cr2NpS6", "space_group": "C2/m", "property": "effective masses", "method": {"name": "r²SCAN without spin–orbit coupling or phonons, as the bare bands' conductivity masses, averaged over each edge's carriers at 300 K", "program": "The DFT code and BoltzTraP2 26.3.1"}, "notes": ["A carrier's mass is the harmonic mean over directions.", "The distance to the next band is the least at one k-point, among the states within 0.1 eV of the edge.", "The masses are averaged over magnetic domains.", "The moments are held in their order, which a real crystal may have lost at 300 K. Another order, even of nearly the same energy, can halve or double a heavy mass.", "In reality an actinide's 5f bands are much changed by spin–orbit coupling and by correlation, which are left out, so the figures for any edge that is made of them are only a rough guide.", "The remaining notes are on the crystal's structure and ground state.", "A partly filled 5f shell has several states in r²SCAN, and a calculation can end in one that is up to 0.1 eV per atom above the lowest, with another gap and another ranking of the magnetic orders.", "The ground state's moments on neptunium are the spins alone, without the orbital moments that spin–orbit coupling brings. The real moments on neptunium, and their order, may be quite different, or they may vanish.", "r²SCAN puts the filled 5f levels of neptunium too high and the empty ones too low, so the real gap may be much wider than r²SCAN's.", "With spin–orbit coupling a gap in r²SCAN is usually too narrow, so it needn't be nearer the real one than the gap without.", "r²SCAN can choose the wrong magnetic order, or give one to a crystal that really has none."], "caution": "Some of these results are doubtful; see the notes after them.", "values": {"electron_mass_mₑ": 2.0, "electron_masses_by_direction_mₑ": {"along b": 1.5, "at 5° from a": 1.5, "at 5° from the normal to the ab plane": 6.9}, "electron_density_of_states_mass_mₑ": 3.0, "effective_density_of_conduction_states_at_300_K_per_cm3": 1.3e+20, "distance_to_the_next_conduction_band_of_its_spin_eV": 0.0, "hole_mass_mₑ": 4.0, "hole_masses_by_direction_mₑ": {"along b": 1.9, "at 3° from a": 5.3, "at 3° from the normal to the ab plane": 24}, "hole_density_of_states_mass_mₑ": 5.4, "effective_density_of_valence_states_at_300_K_per_cm3": 3.1e+20, "distance_to_the_next_valence_band_of_its_spin_eV": 0.17}, "structure": {"cell": {"a": 6.321, "b": 10.979, "c": 6.454, "beta": 109.04}, "sites": [["Li", "2a", 0, 0, 0], ["Li", "4g", 0, 0.332, 0], ["Cr", "4h", 0, 0.1671, 0.5], ["Np", "2d", 0, 0.5, 0.5], ["S", "4i", 0.2106, 0, 0.7364], ["S", "8j", 0.2392, 0.1845, 0.267]], "relaxed_in": "r²SCAN", "starting_structure": "a calculated one from the Alexandria database"}, "ground_state": {"method": "r²SCAN", "program": "dft", "energy_above_hull_meV_per_atom": 52, "magnetic_order": "antiferromagnetic"}, "notes_on_the_results": {"notes": ["The gap of these bands, 0.62 eV, is well under HSE06's, 1.58, so their edges may be other states than the real ones, or have other shapes.", "The magnetic cell is twice as large as the crystal's primitive cell. That folds the bands, so the next band can be the same one, brought from another wavevector.", "The remaining notes are on the crystal's structure and ground state.", "In its magnetic order, a distortion strains the crystal by up to 0.3% and shifts atoms by up to 0.03 Å, which is averaged out in the structure that is given."], "on_the_method": {"known_error": "We have no test on magnets or on bands as narrow as its holes', whose masses depend strongly on the functional, and whose real carriers often hop as small polarons."}}, "run_times": {"this_property": ["r²SCAN single point with band energies, 5 runs (24 atoms, 108 k-points, spin-polarised): from 4.0 min (bands at 320 k-points) to 9.7 min (bands at 265 k-points) on 16 vCPUs, summing to 35 min.", "BoltzTraP2, band interpolation and Boltzmann transport (24 atoms, 16 bands, 589 irreducible k-points): 10 s on 4 vCPUs (AMD EPYC).", "Together these used 9.3 vCPU-hours."]}}